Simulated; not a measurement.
{"formula": "MnMoO4", "space_group": "C2/m", "property": "relaxed structure and ground state", "method": {"name": "PBEsol", "program": "dft", "in_general": "The crystal is relaxed with density functional theory in a plane-wave PAW code, using PBEsol, a GGA functional, with spin. DFT starts from a learned potential's guess (PET-MAD or PET-OMat) where that lies near the starting structure, and from the starting structure too where the guess goes far. A few collinear magnetic orders are tried wherever a moment survives, and the relaxation keeps the starting symmetry unless such an order lowers it. All this is at 0 K, for perfectly ordered crystals, without zero-point energy, spin–orbit coupling, a Hubbard U or long-range dispersion forces."}, "values": {"volume_Å3_per_atom": 13.69, "density_g_per_cm3": 4.34, "formation_energy_eV_per_atom": -1.814, "band_gap_eV": 0.98, "least_direct_gap_eV": 1.05, "magnetic_order": "antiferromagnetic", "net_spin_moment_μB_per_formula_unit": 0.0, "largest_atomic_spin_moment_μB": 3.83}, "structure": {"cell": {"a": 10.37, "b": 9.362, "c": 7.088, "beta": 107.21}, "sites": [["Mn", "4g", 0, 0.1844, 0], ["Mn", "4i", 0.2067, 0, 0.3635], ["Mo", "4h", 0, 0.2482, 0.5], ["Mo", "4i", 0.2681, 0, 0.9047], ["O", "4i", 0.1404, 0, 0.0381], ["O", "4i", 0.1955, 0, 0.6448], ["O", "8j", 0.0431, 0.152, 0.3042], ["O", "8j", 0.1354, 0.3444, 0.0293], ["O", "8j", 0.1414, 0.3548, 0.609]], "relaxed_in": "PBEsol", "starting_structure": "a measured one from the Crystallography Open Database", "before_relaxation": {"space_group": "C2/m", "cell": {"a": 10.469, "b": 9.516, "c": 7.143, "beta": 106.28}, "sites": [["Mn", "4g", 0, 0.183, 0], ["Mn", "4i", 0.2047, 0, 0.3613], ["Mo", "4h", 0, 0.2516, 0.5], ["Mo", "4i", 0.2707, 0, 0.905], ["O", "4i", 0.1413, 0, 0.0365], ["O", "4i", 0.2029, 0, 0.6534], ["O", "8j", 0.0416, 0.1545, 0.3096], ["O", "8j", 0.1355, 0.3496, 0.0302], ["O", "8j", 0.1369, 0.3548, 0.6083]]}}, "measured": ["Measured at an unlisted temperature: a = 10.469 Å, b = 9.516 Å, c = 7.143 Å and β = 106.28° (Abrahams and Reddy, Journal of Chemical Physics 43, 2533, 1965; COD 1527061). The relaxed volume is 3.8% smaller. In the measured cell, the relaxed fractional coordinates put every atom within 0.09 Å of its measured place."], "notes_on_the_results": {"notes": ["Relaxed MnMoO₄: space group C2/m, 24 atoms in the primitive cell, 13.69 Å³ per atom, 4.34 g/cm³", "Neighbours: Mn1 and Mn2 have 6 O at 2.02 to 2.22 Å [MnO₆ octahedron, angles 78 to 100°]. Mo1 and Mo2 have 4 O at 1.75 to 1.84 Å [MoO₄ tetrahedron, angles 105 to 121°]. O1 has 1 Mo at 1.84 Å and 3 Mn (1 at 2.20 and 2 at 2.22 Å). O2, O4 and O5 have 1 Mo at 1.75 to 1.77 Å and 1 Mn at 2.02 to 2.05 Å (Mo–O–Mn 153 to 166°). O3 has 1 Mo at 1.82 Å and 2 Mn at 2.09 and 2.16 Å. The shortest Mn–Mn distance is 3.31 Å and Mn–Mo 3.49 Å.", "Formation energy: −1.814 eV per atom, from α-Mn (space group I-43m, taken as ferrimagnetic, unlike the real metal), bcc Mo (space group Im-3m) and O₂ molecules.", "Magnetism: antiferromagnetic, with no net moment. Spins are parallel out to 5.04 Å, and opposed in all of the Mn2–Mn2 pairs at 5.20 Å and in all of the Mn1–Mn1 pairs at 5.33 Å. The moments within atomic spheres, whose radii are about 0.4 of each atom's shortest bond and so grow with it, are Mn1 ±3.83, Mn2 ±3.83, Mo2 ±0.04 μB.", "This is the lowest state found from 22 collinear starts. On the structure relaxed from parallel spins, rougher runs with fewer k-points give the states these energies in meV per Mn, by the share of pairs that are opposed: this order (none of Mn1–Mn2 at 3.32 Å, none of Mn2–Mn2 at 5.06 Å and all at 5.21 Å), −36; none of Mn1–Mn2 at 3.32 Å, half of Mn2–Mn2 at 5.06 Å and all at 5.21 Å, −33; half of Mn1–Mn2 at 3.32 Å, half of Mn2–Mn2 at 5.06 Å and all at 5.21 Å, −33; all of Mn1–Mn2 at 3.32 Å, none of Mn2–Mn2 at 5.06 Å and all at 5.21 Å, −30; parallel, 0. With each relaxed and with the full k-points, this state lies 38 meV per Mn below parallel spins. The list leaves out further states, from −32 up.", "Band gap (PBEsol): 0.98 eV, indirect. The least direct gap is 1.05 eV. That is in the zone of the magnetic cell, which is twice as large as the crystal's primitive cell and folds its bands."]}, "run_times": {"this_calculation": ["The learned potential PET-OMat, first guess at the structure, which DFT may not use (24 atoms): 8 s on 4 vCPUs (AMD EPYC).", "PBEsol single point, 9 runs (24 atoms, spin-polarised): from 17 s (45 k-points, light settings) to 47 s (32 k-points) on 4 vCPUs (Intel Xeon), summing to 4.5 min.", "PBEsol single point, 22 runs (spin-polarised): from 8 s (48 atoms, 25 k-points, light settings) to 66 s (24 atoms, 120 k-points) on 16 vCPUs, summing to 7.1 min.", "PBEsol relaxation, 3 runs (spin-polarised): from 15 s (24 atoms, 32 k-points, 7 steps) to 27 s (24 atoms, 60 k-points, 2 steps) on 16 vCPUs, summing to 64 s.", "PBEsol single point with band energies, 2 runs (48 atoms, 60 k-points, spin-polarised): 70 s (bands at 21 k-points) and 2.9 min (bands at 75 k-points) on 16 vCPUs (Intel Xeon).", "Together these used 3.6 vCPU-hours."]}}